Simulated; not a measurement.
{"formula": "CaTi2Ir2", "space_group": "I4/mmm", "property": "orbital make-up of the electronic states", "method": {"name": "r²SCAN, with Löwdin's projections of the states", "program": "our DFT code", "known_error": "In our tests on 61 crystals, our DFT code and VASP agreed within 0.05 eV on a centre and 1 point on a share nine times in ten, but another choice of orbitals often changes a share by 10 to 60% of itself, and typically moves a centre by 0.1 eV, or by 0.3 for an early metal's d and 0.7 for a metal's p."}, "notes": ["Our DFT code projects the states on free atoms' orbitals, made orthogonal by Löwdin's method, and our own script averages over energy, so counts and shares are approximate.", "A shell's centre is the mean energy of the middle 80% of its filled states, over all its element's atoms, and its marks are the means around their 10% and 90% points. Its count includes its share of the bonds, so a formally empty shell has one too.", "Energies are from the Fermi level, and states are counted down to −12 eV, or −17 for Ti 3d. A shell may have gaps between its marks, so its centre is a mean and needn't be a level. Weight in a distant band can pull a mark far out, and the centre too.", "Densities of states are of both spins, and are converged to about 5%, except beside narrow peaks and in dips. Those at the Fermi level are averaged over about 0.1 eV, so beside a steep edge they take in its tail.", "The rest of the states lies in shells that aren't named, such as most elements' outer s, or in no orbital, as between the atoms. Most metals' empty p shells aren't projected on, so their neighbours' counts and shares take in part of that weight.", "The empty d shell of Ca is projected on for the shares, and not for the counts.", "The d shell of Ca is wide enough to take in part of the neighbours' states, so its weight at the Fermi level can be too high.", "These states are calculated without spin–orbit coupling, which would split Ir 5d."], "values": {"filled_shells": {"Ti 3d": {"electrons_per_atom": 2.9, "centre_eV": -2.34, "lower_mark_eV": -4.0, "upper_mark_eV": -0.3}, "Ir 5d": {"electrons_per_atom": 8.1, "centre_eV": -3.22, "lower_mark_eV": -4.2, "upper_mark_eV": -2.0}}, "states_at_the_fermi_level_per_eV_per_atom": 0.8, "mean_states_per_eV_per_atom_in_ranges_from_the_fermi_level": {"−1.5 to 0 eV": 0.54, "−0.3 to 0 eV": 0.66, "0 to 0.3 eV": 0.82, "0 to 1.5 eV": 0.84}, "shares_at_the_fermi_level_percent": {"Ti 3d": 62, "Ir 5d": 9, "Ca 3d": 9, "the rest": 20}, "states_at_the_fermi_level_per_eV_per_atom_of_its_element": {"Ca 3d": 0.37, "Ti 3d": 1.23, "Ir 5d": 0.19}}, "structure": {"cell": {"a": 4.226, "c": 10.849}, "sites": [["Ca", "2a", 0, 0, 0], ["Ti", "4d", 0, 0.5, 0.25], ["Ir", "4e", 0, 0, 0.3801]], "relaxed_in": "r²SCAN", "starting_structure": "a calculated one from the Open Quantum Materials Database"}, "ground_state": {"method": "r²SCAN", "program": "our DFT code", "energy_above_hull_meV_per_atom": 0, "magnetic_order": "none"}, "notes_on_the_results": {"notes": ["Within 1.5 eV of the Fermi level the density of states, per eV and atom and averaged over about 0.1 eV, is highest (1.72) at the upper end of that range. Within 1.5 eV of the Fermi level it is lowest (0.41) at −0.70 eV."]}, "run_times": {"this_property": ["Our DFT code, r²SCAN single point with density of states, 2 runs (5 atoms, 9×9×9 k-mesh, 17×17×17 k-mesh for the density of states): 33 to 44 s each on 4 vCPUs (AMD EPYC).", "Of these, the runs added for the analysis of the shells (methods run: r²SCAN) used 2.9 vCPU-minutes.", "Of these, the runs added for the analysis of the Fermi level (methods run: r²SCAN) used 2.2 vCPU-minutes.", "A calculation may also rest on runs that weren't added for it."]}}